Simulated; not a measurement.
{"formula": "Ba4Bi2O", "space_group": "I4mm", "property": "effective masses", "method": {"name": "r²SCAN+rVV10 without spin–orbit coupling or phonons, as the bare bands' conductivity masses, averaged over each edge's carriers at 300 K", "program": "The DFT code and BoltzTraP2 26.3.1", "known_error": "In our tests on two lead chalcogenides, of whose gaps spin–orbit coupling takes much, masses without it were about four times the measured ones or more."}, "notes": ["A carrier's mass is the harmonic mean over directions.", "The distance to the next band is the least at one k-point, among the states within 0.1 eV of the edge.", "Coordinates of k are in the reciprocal axes of the conventional cell.", "The remaining notes are on the crystal's structure and ground state.", "The ground state's two gaps alone don't show whether spin–orbit coupling has inverted the bands.", "Without spin–orbit coupling, the gap in r²SCAN+rVV10 of a compound of Pb, Bi or Po can be far wider than the real one, as it is in PbTe and Bi₂Te₃.", "With spin–orbit coupling a gap in r²SCAN+rVV10 is usually too narrow, unless the bands are inverted, so it needn't be nearer the real one than the gap without."], "caution": "Some of these results are doubtful; see the notes after them.", "structure": {"cell": {"a": 5.26, "c": 18.766}, "sites": [["Ba", "2a", 0, 0, 0], ["Ba", "2a", 0, 0, 0.3436], ["Ba", "4b", 0, 0.5, 0.1632], ["Bi", "2a", 0, 0, 0.5276], ["Bi", "2a", 0, 0, 0.8024], ["O", "2a", 0, 0, 0.144]], "relaxed_in": "r²SCAN+rVV10", "starting_structure": "a calculated one from the Materials Project"}, "values": {"electron_mass_mₑ": 0.24, "electron_masses_by_direction_mₑ": {"in the ab plane": 0.18, "along c": 0.89}, "electron_density_of_states_mass_mₑ": 0.28, "effective_density_of_conduction_states_at_300_K_per_cm3": 3.8e+18, "conduction_bottom_at": "zone-boundary point k = (0, 0, 1)", "distance_to_the_next_conduction_band_eV": 0.28, "hole_mass_mₑ": 0.32, "hole_masses_by_direction_mₑ": {"in the ab plane": 0.22, "along c": 3.0}, "hole_density_of_states_mass_mₑ": 0.85, "effective_density_of_valence_states_at_300_K_per_cm3": 2e+19, "valence_top_at": "zone-boundary point k = (0, 0, 1)", "distance_to_the_next_valence_band_eV": 0.0}, "ground_state": {"method": "r²SCAN+rVV10", "program": "dft", "energy_above_hull_meV_per_atom": 0, "magnetic_order": "none"}, "notes_on_the_results": {"notes": ["Spin–orbit coupling, which is left out, takes much of HSE06's gap, so the real masses may be far from these, and even several times lighter.", "Two bands meet at the valence top.", "Spin–orbit coupling may invert these bands, which would make these masses false."]}, "run_times": {"this_property": ["r²SCAN+rVV10 single point with band energies, 3 runs (7 atoms, 100 k-points): from 13 s (bands at 1 k-point) to 31 s (bands at 61 k-points) on 4 vCPUs (AMD EPYC), summing to 70 s.", "r²SCAN+rVV10 single point with band energies, 4 runs (7 atoms, 100 k-points): from 9 s (bands at 103 k-points) to 28 s (bands at 211 k-points) on 16 vCPUs, summing to 81 s.", "BoltzTraP2, band interpolation and Boltzmann transport (7 atoms, 6 bands, 385 irreducible k-points): 16 s on 4 vCPUs (AMD EPYC).", "Together these used 27 vCPU-minutes."]}}